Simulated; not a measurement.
{"title": "the first reaction of H• near the C–C back bond of (*C)₂(*CF)CF, on diamond(100)-(2×1), with one F on each dimer atom", "sort": "an etchant's first reaction at a bond", "process": "chemical etching, by neutral molecules or atoms in a vacuum, with no ions, light or solvent", "equation": "the surface + H(g) → H (on its neighbour C98), with the surface's C81–C98 parted", "notation": "A star marks an atom that is bound to the rest of the solid, a dot a dangling bond, and (g) one molecule or atom in the gas.", "surface": "diamond(100)-(2×1), with one F on each dimer atom. It was made from the H-ended face, with F in place of each H.", "molecules": ["H, hydrogen atom"], "method": {"slab": "The slab was cut from the bulk crystal, with 8 atomic layers and a back of H-ended dimers. The lowest 3 layers and their H are held. For this record DFT relaxed all but the 64 held atoms of the slab's 160 (C₁₂₈H₁₆F₁₆), in a periodic cell of 10.06 by 10.06 Å at 90° (1.01 nm²) that is 22.5 Å high.", "dft": "Plane-wave PAW DFT, with a cutoff of 570 eV (around which the plane waves fade out), a 2×2 mesh of k-points shifted from Γ by 0.5 and 0.5 of a step, Gaussian smearing of 0.01 eV and a dipole correction. Each gas is one molecule in a box, at the same cutoff. Structures were converged on r²SCAN+rVV10's own forces, to 0.03 eV/Å unless a doubt says otherwise, by our optimiser, in which a learned potential only chooses the next point. Each energy is then a single point with a search for lower electronic states, magnetic ones included. The values in HSE06-D3(BJ), rev-vdW-DF2, RPBE and ωB97M-V are such single points on r²SCAN+rVV10's structures, and not those methods' own minima or saddles. RPBE has no dispersion term, so can put a state that dispersion binds, as it does a large adsorbed molecule, far too high.", "search": "Paths were searched with the potential PET-MAD (PET-MAD-S 1.6, learned from r²SCAN without spin), with D3(BJ) added. From 3 choices of reacting atoms it relaxed 95 poses with the bonds half made, tried to climb from 2 of them to saddles, and drove the bonds from 26 other starts, and found 1 path. The choices were of these sorts: at the reacting atom; at its neighbour. 2 of the lowest paths were then tried in DFT. The record gives one that runs downhill from the gas if there is one, and otherwise the lowest, preferring those without side reactions. Each saddle has a negative curvature in DFT, and was followed down on both sides. A lower path, or another reaction altogether, may exist. Any barrier between the gas and the path's start wasn't searched for in DFT. Beside those counts, a second search from 21 new starts, with another learned potential, offered DFT two further paths. The path that is given came from it. Paths that begin after some other reaction were refused.", "clusters": "A value “on a cluster” is the slab's in ωB97M-V, plus the named method's less ωB97M-V's on C10H19, which is cut from each structure around the reacting atoms, with H on its 18 cut bonds. A gas is its own cluster. Those runs are the DFT code's, all-electron and scalar-relativistic, with the functionals in x2c-TZVPPall with added diffuse functions, and with no counterpoise correction. CCSD(T) is on restricted Hartree–Fock orbitals, with a frozen core and frozen natural orbitals, in x2c-TZVPPall, and MP2 adds the step to x2c-QZVPPall with diffuse functions, without extrapolating. Whatever the cluster leaves out, such as most of a molecule's binding by dispersion, stays the hybrid's. As a test of the cut, the change from r²SCAN+rVV10 to ωB97M-V in the barrier differs by 0.00 eV between cluster and slab, or 0% of that value.", "zero_point_terms": "They are harmonic, from the vibrations of 6 atoms at and around the reacting bonds, with all the others held.", "warnings": "The optimiser's points go through the program's interface for dynamics, which can warn of a trajectory's energy whenever the search jumps to an unrelated structure. A real change of electronic state at a given structure shows against its single point, and is then listed as a doubt."}, "known_errors": ["For five abstractions of H from silanes and germane by H or Br atoms in the gas, whose measured activation energies are 0.03 to 0.22 eV, r²SCAN+rVV10 and HSE06-D3(BJ) gave no barrier, and CCSD(T) on r²SCAN+rVV10's paths was 67% too low, so all missed our mark. The highest step of one atom's removal didn't predict the measured activation energies of eight whole etches of Si and SiO₂, and missed our mark. Three of those, all by halogens or their atoms, had a stage for which no path to a stable product was found, and the other five were off by 0.8 eV on average (about 80%).", "In a random 44 steps with a whole barrier, a harder search from another seed moved that by a mean 0.04 eV (3%), and lowered no highest saddle by over 0.05 eV, but in two it found only a barrier 0.3 or 0.5 eV (5 or 48%) higher. Of eight with a partial or stray path, it lowered one by 1.05 eV (75% of those barriers' mean). Of 11 with no barrier, it gave a saddle in one. ", "Energies are electronic ones, extrapolated to no smearing, with no zero-point, thermal or entropy terms and no spin–orbit coupling. They hold for this slab and coverage, and the slab's size wasn't varied for this case.", "Only this bond was searched, so the etchant may react more easily at another. "], "doubts": ["Semilocal DFT spreads an unpaired electron too widely, which usually lowers a radical's barriers, and can remove them.", "Some of these results are doubtful; see the notes after them."], "reacting_bonds": {"mechanism_searched": "A search for the cleavage of just this bond found no path from the whole etchant and surface. So this one asked only for the radical's binding to either of its atoms, and the equation tells what followed.", "how_the_search_began": "at its neighbour", "bonds_to_form": ["C98–H161"]}, "outcome": "One saddle was found on the path.", "values": [{"quantity": "barrier", "definition": "The energy of the saddle less that of the adsorbed complex. The path itself starts 1.01 eV above the latter, and no barrier between those two was calculated.", "eV": {"r²SCAN+rVV10": 1.43, "CCSD(T) on a cluster": 1.7, "HSE06-D3(BJ)": 1.65, "rev-vdW-DF2": 1.39, "RPBE": 1.72, "ωB97M-V": 1.77}, "agreement": "The slab's 4 methods with dispersion span 0.38 eV, or 27% of r²SCAN+rVV10's value.", "zero_point_term_to_add_eV": {"r²SCAN+rVV10": 0.09}}, {"quantity": "saddle's energy from the gas", "definition": "The energy of the saddle less that of the reactants apart. It's negative where the saddle lies below the gas's level.", "eV": {"r²SCAN+rVV10": 1.39, "CCSD(T) on a cluster": 1.69, "HSE06-D3(BJ)": 1.63, "rev-vdW-DF2": 1.35, "RPBE": 1.74, "ωB97M-V": 1.77}, "agreement": "The slab's 4 methods with dispersion agree on the sign, and span 0.42 eV, or 30% of r²SCAN+rVV10's value. RPBE, without dispersion, has the same sign as r²SCAN+rVV10.", "zero_point_term_to_add_eV": {"r²SCAN+rVV10": 0.11}}, {"quantity": "reverse barrier", "definition": "The energy of the saddle less that of the path's end.", "eV": {"r²SCAN+rVV10": 0.94, "CCSD(T) on a cluster": 0.95, "HSE06-D3(BJ)": 0.88, "rev-vdW-DF2": 0.8, "RPBE": 0.83, "ωB97M-V": 1.05}, "agreement": "The slab's 4 methods with dispersion span 0.25 eV, or 27% of r²SCAN+rVV10's value.", "zero_point_term_to_add_eV": {"r²SCAN+rVV10": -0.2}}, {"quantity": "adsorption energy", "definition": "The energy of the adsorbed complex less that of the reactants apart. It's negative where the gas binds, before it reacts. Only places near the reacting sites were searched.", "eV": {"r²SCAN+rVV10": -0.04, "CCSD(T) on a cluster": 0.0, "HSE06-D3(BJ)": -0.02, "rev-vdW-DF2": -0.04, "RPBE": 0.02, "ωB97M-V": 0.01}, "agreement": "The slab's 4 methods with dispersion lie on both sides of zero, and span 0.05 eV.", "zero_point_term_to_add_eV": {"r²SCAN+rVV10": 0.02}}, {"quantity": "reaction energy", "definition": "The energy of the path's end less that of the reactants apart. It's negative where the step releases energy. The product is the minimum in which this path ends, and may not be the lowest.", "eV": {"r²SCAN+rVV10": 0.45, "CCSD(T) on a cluster": 0.74, "HSE06-D3(BJ)": 0.75, "rev-vdW-DF2": 0.56, "RPBE": 0.91, "ωB97M-V": 0.72}, "agreement": "The slab's 4 methods with dispersion agree on the sign, and span 0.30 eV, or 67% of r²SCAN+rVV10's value. RPBE, without dispersion, has the same sign as r²SCAN+rVV10.", "zero_point_term_to_add_eV": {"r²SCAN+rVV10": 0.3}}], "rate_constants": {"about": "log₁₀ of rates in s⁻¹ over one saddle at one site, by harmonic transition-state theory. Each takes its method's energies, and r²SCAN+rVV10's quantum vibrations of the atoms that the zero-point terms cover, with those under 50 cm⁻¹ raised to that. The spread is that of the methods with dispersion. It isn't the whole error, since tunnelling, other paths, anharmonic motion and the other atoms' entropy are left out. None is given where a barrier is too low for the theory, or from a molecule that the method binds by under 3kT. They haven't been checked against measurements, and aren't rates of growth or etching.", "tables": [{"of": "From the gas over the saddle. It's for a free site and an ideal gas at 1 Torr, and holds while adsorbed molecules mostly desorb again. None is given where they would mostly fill the site.", "rates": [{"celsius": 25, "log10_per_second": {"r²SCAN+rVV10": -20.1, "CCSD(T) on a cluster": -25.1, "HSE06-D3(BJ)": -24.0, "rev-vdW-DF2": -19.3, "RPBE": -25.9, "ωB97M-V": -26.4}, "spread_in_decades": 7.1}, {"celsius": 250, "log10_per_second": {"r²SCAN+rVV10": -9.4, "CCSD(T) on a cluster": -12.3, "HSE06-D3(BJ)": -11.7, "rev-vdW-DF2": -9.0, "RPBE": -12.8, "ωB97M-V": -13.1}, "spread_in_decades": 4.1}, {"celsius": 600, "log10_per_second": {"r²SCAN+rVV10": -3.8, "CCSD(T) on a cluster": -5.5, "HSE06-D3(BJ)": -5.2, "rev-vdW-DF2": -3.6, "RPBE": -5.8, "ωB97M-V": -6.0}, "spread_in_decades": 2.4}]}, {"of": "Backwards from the path's end over the saddle.", "rates": [{"celsius": 25, "log10_per_second": {"r²SCAN+rVV10": 0.2, "CCSD(T) on a cluster": 0.1, "HSE06-D3(BJ)": 1.3, "rev-vdW-DF2": 2.6, "RPBE": 2.0, "ωB97M-V": -1.6}, "spread_in_decades": 4.2}, {"celsius": 250, "log10_per_second": {"r²SCAN+rVV10": 5.8, "CCSD(T) on a cluster": 5.8, "HSE06-D3(BJ)": 6.4, "rev-vdW-DF2": 7.2, "RPBE": 6.8, "ωB97M-V": 4.8}, "spread_in_decades": 2.4}, {"celsius": 600, "log10_per_second": {"r²SCAN+rVV10": 8.9, "CCSD(T) on a cluster": 8.9, "HSE06-D3(BJ)": 9.3, "rev-vdW-DF2": 9.7, "RPBE": 9.5, "ωB97M-V": 8.3}, "spread_in_decades": 1.4}]}]}, "states": {"about": "All of these are r²SCAN+rVV10's, unless a key names another method. An atom's number is its place in the cell, and a bonded neighbour is any atom within about 1.3 times the sum of the covalent radii, which at a saddle can be a mere contact. Energies count from the surface before the step, with any arriving gas far away. An imaginary wavenumber is from DFT's curvature along a direction that the optimiser's model gave, so its size is a lower limit. Stiff vibrations are the harmonic ones above 1300 cm⁻¹, of the atoms around the reacting bonds alone. Atoms' moments are Hirshfeld's. A slab's gap and edges are those of the whole thin slab at its k-points, surface states and underside included, so they aren't the material's own. Those points omit Γ, so they can overstate even the slab's gap, and serve only to compare states. The dipole is the whole cell's, and is positive where its positive end is on top.", "in_order": [{"state": "the surface before the step", "is": "a minimum", "bonded_neighbours_Å": {"C98": "C81 1.53, C113 1.54, C125 1.54, C82 1.56"}, "bader_charges_e": {"C98": -0.01}, "gap_eV": {"r²SCAN+rVV10": 4.16, "HSE06-D3(BJ)": 4.56}, "band_edges_from_the_vacuum_eV": {"r²SCAN+rVV10": {"highest_filled": -8.59, "lowest_empty": -4.43}, "HSE06-D3(BJ)": {"highest_filled": -9.35, "lowest_empty": -4.79}}, "dipole_e_Å": -2.33}, {"state": "the arriving gas", "is": "an atom of H", "bonded_neighbours_Å": {"H161": "none"}, "bader_charges_e": {"H161": 0.0}, "moments_muB": {"molecule": 1.0, "H161": 1.0}}, {"state": "the adsorbed complex", "is": "a minimum off the path, the lowest that was found with the gas whole, which may lie at another site", "energy_eV": -0.04, "lengths_Å": {"H161–F145": 2.83, "H161–F157": 2.84}, "bonded_neighbours_Å": {"F145": "C113 1.35", "F157": "C125 1.35", "H161": "none"}, "bader_charges_e": {"F145": -0.65, "F157": -0.65, "H161": 0.01}, "moments_muB": {"cell": 1.0, "H161": 0.96}, "gap_eV": {"r²SCAN+rVV10": 3.55, "HSE06-D3(BJ)": 3.87}, "dipole_e_Å": -2.33}, {"state": "the path's start", "is": "a minimum", "energy_eV": 0.97, "lengths_Å": {"C98–H161": 2.26}}, {"state": "the saddle", "is": "a saddle", "energy_eV": 1.39, "lengths_Å": {"C98–H161": 1.42}, "imaginary_wavenumber_per_cm": 1021, "bonded_neighbours_Å": {"C98": "C113 1.55, C125 1.55, C82 1.59, C81 1.74", "H161": "none"}, "bader_charges_e": {"C98": -0.06, "H161": 0.12}, "moments_muB": {"cell": 1.0, "H161": 0.33, "C81": 0.18}, "gap_eV": {"r²SCAN+rVV10": 2.21, "HSE06-D3(BJ)": 2.61}, "dipole_e_Å": -2.31}, {"state": "the path's end", "is": "a minimum", "energy_eV": 0.45, "lengths_Å": {"C98–H161": 1.09}, "stiff_vibrations_per_cm": [1376, 1490, 3080], "bonded_neighbours_Å": {"C98": "H161 1.09, C113 1.55, C125 1.55, C82 1.61", "H161": "C98 1.09"}, "bader_charges_e": {"C98": -0.02, "H161": 0.12}, "moments_muB": {"cell": 1.0, "C81": 0.52}, "gap_eV": {"r²SCAN+rVV10": 2.34, "HSE06-D3(BJ)": 3.04}, "dipole_e_Å": -2.32, "other_bonds_since_the_reactants": "C81–C98 parted"}]}, "structures": {"about": "Positions in Å of the reacting groups and the atoms that hold them, with the vacuum along +z. The minima and saddles are r²SCAN+rVV10's. The slab is periodic in its plane, so two bonded atoms may be printed a cell apart.", "the path's start": "C81 6.29 7.59 11.32; C82 6.29 10.07 11.51; C98 6.29 8.75 12.34; C113 7.56 8.34 13.13; C125 5.02 8.34 13.13; H161 6.29 10.07 14.18", "the saddle": "C81 6.29 7.57 11.31; C82 6.29 10.09 11.49; C98 6.29 8.86 12.49; C113 7.58 8.33 13.16; C125 5.00 8.33 13.16; H161 6.29 9.79 13.56", "the path's end": "C81 6.29 7.46 11.21; C82 6.29 10.10 11.54; C98 6.29 9.13 12.82; C113 7.58 8.36 13.20; C125 5.00 8.36 13.20; H161 6.29 9.83 13.65"}, "notes_on_the_results": {"doubts": ["The path's start lies 1.01 eV above the adsorbed complex. No path up to it was converged, so a higher saddle may lie there.", "By the path's end, C81–C98 parted too. The search didn't ask for that, and the energies include it."]}, "run_times": ["r²SCAN+rVV10 relaxation, with the learned potential PET-MAD choosing the steps, 8 runs (160 to 161 atoms): 65 to 1,432 s each on 16 vCPUs (AMD EPYC, Intel Xeon, Intel Xeon 6975P-C).", "r²SCAN+rVV10 single point, with a search for lower electronic states, 11 runs (160 to 161 atoms): 104 to 1,071 s each on 16 vCPUs (AMD EPYC, AMD EPYC 9755, Intel Xeon, Intel Xeon 6975P-C).", "search for the step's paths with the learned potential PET-MAD and D3(BJ), 2 runs (161 atoms): 5,231 to 5,761 s each on 16 vCPUs (AMD EPYC, Intel Xeon).", "starts for a second search with the learned potential PET-MAD and D3(BJ), 2 runs (161 atoms): 194 to 366 s each on 8 vCPUs (AMD EPYC, Intel Xeon).", "searches for saddles and their ends with a learned potential, and not DFT, 2 runs (161 atoms): 10 to 181 s each on one shared H100.", "single points on a second search's paths with the learned potential PET-MAD and D3(BJ), 2 runs (161 atoms): 38 to 54 s each on 4 vCPUs (AMD EPYC, Intel Xeon).", "r²SCAN+rVV10 relaxation of a molecule in the DFT code, with the learned potential PET-MAD choosing the steps (1 atoms): 28 s on 8 vCPUs (AMD EPYC).", "r²SCAN+rVV10 single point of a molecule in the DFT code, with a search for lower electronic states (1 atoms): 33 s on 8 vCPUs (AMD EPYC).", "r²SCAN+rVV10 search for saddles and their ends in the DFT code, with the learned potential PET-MAD choosing the steps, 2 runs (161 atoms): 1,291 to 11,184 s each on 16 vCPUs (AMD EPYC).", "search for the lowest product with the learned potential PET-MAD and D3(BJ) (161 atoms): 735 s on 16 vCPUs (Intel Xeon).", "rev-vdW-DF2 single point of a molecule in the DFT code, with a search for lower electronic states (1 atoms): 14 s on 8 vCPUs (AMD EPYC).", "RPBE single point of a molecule in the DFT code, with a search for lower electronic states (1 atoms): 9 s on 8 vCPUs (AMD EPYC).", "HSE06-D3(BJ) single point of a molecule in the DFT code, with a search for lower electronic states (1 atoms): 10 s on 8 vCPUs (AMD EPYC).", "ωB97M-V single point of a molecule in the DFT code, with a search for lower electronic states (1 atoms): 30 s on 8 vCPUs (AMD EPYC).", "rev-vdW-DF2 single point, with a search for lower electronic states, 4 runs (160 to 161 atoms): 97 to 246 s each on 16 vCPUs (AMD EPYC, AMD EPYC 9755, Intel Xeon, Intel Xeon 6975P-C).", "RPBE single point, with a search for lower electronic states, 4 runs (160 to 161 atoms): 75 to 253 s each on 16 vCPUs (AMD EPYC, AMD EPYC 9755, Intel Xeon).", "HSE06-D3(BJ) single point, with a search for lower electronic states, 4 runs (160 to 161 atoms): 20 to 31 s each on one H100.", "ωB97M-V single point, with a search for lower electronic states, 4 runs (160 to 161 atoms): 46 to 51 s each on one H100.", "r²SCAN+rVV10 force constants by finite differences in the DFT code, 7 runs (160 to 161 atoms): 283 to 2,740 s each on 16 vCPUs (AMD EPYC, Intel Xeon).", "r²SCAN+rVV10 force constants by finite differences in the DFT code (1 atoms): 32 s on 8 vCPUs (AMD EPYC).", "rev-vdW-DF2 single points on 3 structures in the DFT code, with a search for lower electronic states (161 atoms): 471 s on 16 vCPUs (AMD EPYC).", "RPBE single points on 3 structures in the DFT code, with a search for lower electronic states (161 atoms): 526 s on 16 vCPUs (Intel Xeon).", "HSE06-D3(BJ) single points on 3 structures in the DFT code, with a search for lower electronic states (161 atoms): 69 s on one H100.", "ωB97M-V single points on 3 structures in the DFT code, with a search for lower electronic states (161 atoms): 154 s on one H100.", "single points of a molecule or a capped cluster in HSE06-D3(BJ), ωB97M-V, r²SCAN+rVV10, in a triple-zeta basis, in the DFT code, 5 runs (1 to 29 atoms): 4 to 66 s each on 8 vCPUs (AMD EPYC, AMD EPYC 9755, Intel Xeon).", "CCSD(T) of a molecule or a capped cluster in a triple-zeta basis, with MP2 in a quadruple-zeta one, in the DFT code, 4 runs (28 to 29 atoms): 421 to 4,544 s each on 16 vCPUs (AMD EPYC, Intel Xeon).", "CCSD(T) of a molecule or a capped cluster in a triple-zeta basis, with MP2 in a quadruple-zeta one, in the DFT code (1 atoms): 3 s on 8 vCPUs (AMD EPYC).", "search for open lines to the bond with the learned potential PET-MAD and D3(BJ) (161 atoms): 536 s on 16 vCPUs (AMD EPYC).", "search for an intact product with the learned potential PET-MAD and D3(BJ) (161 atoms): 477 s on 16 vCPUs (Intel Xeon)."]}